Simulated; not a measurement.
{"material": "P4₂/nmc ZrO₂(101) on monolayer MoS₂", "what": "A dielectric film's permittivity, and the inverse capacitance of its ideal interface, calculated in r²SCAN+rVV10", "check_against_measurements": "The interface capacitance from this method failed its check against measurements, so it is only an ideal, abrupt interface's and shouldn't be taken for a real device's. On six measured capacitors it did worse than guessing, being about 60 m²/F too low for two of amorphous Al₂O₃, for which sapphire stood in, and from 7 too low to 9 too high for the others. The permittivities were far better than guessing, but also missed the bars that were set beforehand: the static one through a few crystals with soft modes, and the electronic one narrowly.", "cell": {"method": "Both lattices are from r²SCAN+rVV10 in VASP, and the channel is strained to fit the film. This is the pair's smallest fit, whose faces needn't be those that would grow. The learned potential PET-MAD, with D3's dispersion, relaxed 32 placings and chose the endings and how the two lie, on a thicker channel that was then cut to one layer. r²SCAN+rVV10 in our DFT code then relaxed the stack to 0.01 eV/Å, within any symmetry that it nearly had, and with the channel's furthest plane of atoms held where that potential left it. The DFT runs have no spin. It wasn't searched for unstable modes, and nothing tests whether the two would react.", "film": {"bulk_lattice_lengths_A": [3.596, 3.596, 5.201], "atoms": 144, "thickness_between_outer_atoms_A": 22.4, "plane_at_the_interface_before_relaxing": "6 O"}, "channel": {"bulk_lattice_lengths_A": [3.175, 3.175, 12.402], "atoms": 24, "thickness_between_outer_atoms_A": 3.2, "plane_at_the_interface_before_relaxing": "8 S", "strain_in_the_plane": "−0.4% and −1.9%"}, "shortest_distance_across": "3.01 Å, from the channel's S to the film's O"}, "warnings": ["The film meets the channel with a bare cut of its crystal, whose atoms lack neighbours. A real, passivated face may lie further off, and each Å of vacuum adds 11.3 m²/F."], "definitions": "The permittivity is along the film's normal. For a film of thickness t, 1/C per area is t/(ε ε₀) plus this one interface's inverse capacitance, and a capacitor's other interface adds its own. t counts from where the film would begin if all its atoms had the density of its middle, and each Å by which that plane is moved into the film adds 11.29/ε m²/F. A negative value only means that the film acts thinner than t. The added oxide thickness is the same quantity in Å of SiO₂. The channel's quantum capacitance is left out, and is a further term in series, which can be far larger. Here t counts from 2.16 Å above the channel's highest atom. Our DFT code's own output counts t from the input's dielectric_boundary, midway between the two sides, so it prints another value.", "with_relaxed_ions": {"method": "r²SCAN+rVV10, on 6×3 k-points with 0.026 eV of Fermi–Dirac smearing. A charged sheet over the film draws in 3×10¹² electrons per cm², and the values come from a straight line through the potential's change in the film. The ions relax in its field, at 0 K, with the film free along its normal and in shear but clamped in its plane. Constant forces cancel those that the first relaxation left.", "program": "Our DFT code (PAW, 500 eV)", "known_error": "The permittivity was a median of 4% from measurements at room temperature, on 39 crystals, but four of the five measured above 30 came out 18 to 110% too high. The inverse capacitance failed its check, and in trials on about 40 stacks a thicker film, a tighter relaxation or an electrode's finer k-mesh moved it by up to 0.8 m²/F, but for one that then fell into another structure.", "warnings": ["Some of these results are doubtful; see the notes after them."], "why_null": "The film is too thin or uneven for one permittivity, which varies by 4% in its middle.", "errors_from_the_lines_bend_and_any_leak_alone": {"permittivity": 2.0, "inverse_capacitance_m2_per_F": 0.1}, "static_permittivity": null, "inverse_interface_capacitance_m2_per_F": 10.2, "added_oxide_thickness_A": 3.5, "notes_on_the_results": {"warnings": ["The gate stack's results may be inaccurate because the permittivity varies by 4.4% near the middle of the film. Use a thicker film of one material.", "So high a permittivity rests on a soft mode, and is very sensitive to the lattice and the temperature."]}}, "with_frozen_ions": {"method": "r²SCAN+rVV10, on 6×3 k-points with 0.026 eV of Fermi–Dirac smearing. A charged sheet over the film draws in 3×10¹² electrons per cm², and the values come from a straight line through the potential's change in the film. The ions are frozen.", "program": "Our DFT code (PAW, 500 eV)", "known_error": "The permittivity was 5% too high on average, against 36 measured crystals. This inverse capacitance wasn't compared with measurements. A k-mesh twice as fine moved it by up to 0.3 m²/F on ten electrodes. VASP repeated it within 0.5 on five of the six stacks that had a value in both codes.", "errors_from_the_lines_bend_and_any_leak_alone": {"permittivity": 0.004, "inverse_capacitance_m2_per_F": 0.02}, "electronic_permittivity": 5.11, "inverse_interface_capacitance_m2_per_F": 10.8, "added_oxide_thickness_A": 3.7}, "bulk_crystal": {"method": "The dielectric response of the film's bulk crystal in r²SCAN+rVV10, along the film's normal, at 0 K and in a fixed cell", "program": "our DFT code", "known_error": "Against measurements, the electronic value was 5% too high on average (41 crystals). The static one was a median of 5% off (43), but up to 60% too high where a mode is soft, and over three times too high in rutile.", "warnings": ["Some of these results are doubtful; see the notes after them."], "pressure_at_this_lattice_GPa": -0.3, "static_permittivity": 49.9, "electronic_permittivity": 5.11, "notes_on_the_results": {"warnings": ["The static dielectric tensor may be off by 0.1% because a polar mode is soft. Rerun with .accuracy('high') and without any SCF tolerance, then compare the two tensors."]}}, "structure": {"about": "As relaxed above. The first 144 atoms are the film's.", "cell_in_the_plane_A": [[0.0, 6.323], [-10.788, 0.0]], "symbols": "O O Zr Zr O O O O Zr Zr O O O O Zr Zr O O O O Zr Zr O O O O Zr Zr O O O O Zr Zr O O O O Zr Zr O O O O Zr Zr O O O O Zr Zr O O O O Zr Zr O O O O Zr Zr O O O O Zr Zr O O O O Zr Zr O O O O Zr Zr O O O O Zr Zr O O O O Zr Zr O O O O Zr Zr O O O O Zr Zr O O O O Zr Zr O O O O Zr Zr O O O O Zr Zr O O O O Zr Zr O O O O Zr Zr O O O O Zr Zr O O S Mo S S Mo S S Mo S S Mo S S Mo S S Mo S S Mo S S Mo S", "positions_A": "-5.45 3.71 34.28; -7.21 0.21 34.08; -7.17 2.52 33.34; -5.42 5.59 33.46; -5.40 1.64 32.78; -7.23 4.40 32.53; -5.42 5.80 31.37; -7.20 2.26 31.12; -7.20 4.57 30.47; -5.40 1.37 30.53; -5.41 3.69 29.89; -7.21 0.14 29.62; -5.41 1.57 28.43; -7.21 4.32 28.14; -7.21 0.30 27.54; -5.41 3.44 27.56; -5.41 5.76 26.96; -7.21 2.18 26.67; -5.41 3.62 25.48; -7.21 0.04 25.19; -7.21 2.34 24.59; -5.41 5.50 24.61; -5.41 1.49 24.01; -7.21 4.22 23.71; -5.41 5.67 22.53; -7.21 2.08 22.24; -7.21 4.39 21.64; -5.41 1.22 21.65; -5.41 3.53 21.05; -7.20 6.27 20.76; -5.41 1.39 19.57; -7.21 4.12 19.29; -7.22 0.13 18.69; -5.41 3.27 18.71; -5.42 5.57 18.11; -7.22 2.00 17.80; -5.41 3.41 16.62; -7.22 6.19 16.34; -7.21 2.17 15.70; -5.42 5.31 15.79; -5.42 1.29 15.11; -7.22 4.05 14.86; -5.38 5.45 13.75; -7.23 1.88 13.43; -7.17 4.28 12.78; -5.44 0.97 12.85; -5.40 3.33 12.17; -6.99 6.09 11.90; -1.86 3.71 34.28; -3.61 0.21 34.07; -3.58 2.52 33.34; -1.82 5.59 33.46; -1.80 1.64 32.78; -3.63 4.40 32.53; -1.83 5.80 31.37; -3.60 2.26 31.12; -3.61 4.57 30.47; -1.80 1.37 30.53; -1.81 3.69 29.89; -3.62 0.14 29.62; -1.82 1.57 28.43; -3.61 4.32 28.14; -3.61 0.30 27.54; -1.81 3.44 27.56; -1.81 5.76 26.95; -3.61 2.18 26.67; -1.81 3.62 25.48; -3.61 0.04 25.19; -3.61 2.34 24.59; -1.81 5.50 24.61; -1.82 1.49 24.01; -3.61 4.22 23.71; -1.82 5.67 22.53; -3.61 2.08 22.24; -3.61 4.39 21.64; -1.82 1.22 21.66; -1.82 3.53 21.05; -3.62 6.27 20.76; -1.82 1.39 19.59; -3.61 4.13 19.29; -3.62 0.13 18.69; -1.81 3.27 18.71; -1.82 5.58 18.11; -3.60 2.01 17.81; -1.77 3.44 16.63; -3.62 6.19 16.36; -3.64 2.18 15.72; -1.82 5.33 15.78; -1.84 1.30 15.15; -3.58 4.07 14.89; -1.81 5.50 13.72; -3.62 1.94 13.45; -3.62 4.27 12.81; -1.86 1.06 12.92; -1.79 3.37 12.19; -3.63 6.16 11.98; -9.05 3.71 34.28; -10.80 0.21 34.08; -10.77 2.52 33.34; -9.01 5.59 33.46; -8.99 1.64 32.78; -0.04 4.40 32.53; -9.02 5.80 31.37; -10.79 2.26 31.12; -10.80 4.57 30.47; -9.00 1.37 30.53; -9.00 3.69 29.89; -0.02 0.14 29.62; -9.01 1.57 28.43; -0.01 4.32 28.14; -0.02 0.30 27.54; -9.00 3.44 27.56; -9.01 5.76 26.95; -0.02 2.18 26.67; -9.01 3.62 25.48; -0.02 0.04 25.19; -0.02 2.35 24.59; -9.01 5.50 24.60; -9.01 1.49 24.01; -0.02 4.22 23.71; -9.00 5.67 22.53; -0.02 2.08 22.24; -0.02 4.39 21.64; -9.01 1.22 21.65; -9.01 3.53 21.06; -0.02 6.27 20.76; -9.00 1.39 19.58; -0.02 4.13 19.29; -0.01 0.12 18.69; -9.01 3.27 18.70; -9.01 5.57 18.11; -0.02 2.00 17.83; -9.03 3.44 16.62; -0.01 6.21 16.35; -0.04 2.22 15.75; -9.01 5.32 15.74; -9.03 1.32 15.12; -10.78 4.12 14.86; -8.94 5.53 13.68; -0.07 1.97 13.52; -0.02 4.33 12.79; -9.11 1.12 12.92; -9.04 3.33 12.20; -10.78 6.25 12.00; -10.71 5.07 6.01; -0.81 0.34 7.57; -10.72 5.06 9.14; -8.01 3.50 6.01; -8.91 5.08 7.58; -8.00 3.51 9.15; -10.71 1.92 6.00; -0.82 3.49 7.57; -10.71 1.92 9.15; -8.02 0.34 6.01; -8.91 1.93 7.58; -8.03 0.35 9.14; -5.32 5.08 6.01; -6.22 0.34 7.59; -5.31 5.08 9.15; -2.63 3.50 6.01; -3.52 5.09 7.58; -2.63 3.51 9.14; -5.32 1.91 6.02; -6.21 3.50 7.58; -5.32 1.91 9.16; -2.62 0.34 6.01; -3.52 1.92 7.58; -2.60 0.34 9.14"}, "run_times": ["structure search with the learned potential PET-MAD and D3 (192 atoms): 444 s on 16 vCPUs (AMD EPYC).", "r²SCAN+rVV10 relaxation of the stack in our DFT code (168 atoms): 578 s on 32 vCPUs (AMD EPYC).", "r²SCAN+rVV10 gating of the stack with frozen ions in our DFT code (168 atoms): 581 s on 32 vCPUs (AMD EPYC).", "r²SCAN+rVV10 gating of the stack with relaxed ions in our DFT code (168 atoms): 7,022 s on 60 vCPUs (Intel Xeon).", "r²SCAN+rVV10 dielectric response of the bulk crystal in our DFT code (6 atoms): 16 s on 16 vCPUs (AMD EPYC)."]}